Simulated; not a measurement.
{"formula": "CsTe4", "space_group": "P2_1/c", "property": "orbital make-up of the electronic states", "method": {"name": "r²SCAN+rVV10, with Löwdin's projections of the states", "program": "our DFT code", "known_error": "In our tests on 61 crystals, our DFT code and VASP agreed within 0.05 eV on a centre and 1 point on a share nine times in ten, but another choice of orbitals often changes a share by 10 to 60% of itself, and typically moves a centre by 0.1 eV, or by 0.3 for an early metal's d and 0.7 for a metal's p."}, "notes": ["Our DFT code projects the states on free atoms' orbitals, made orthogonal by Löwdin's method, and our own script averages over energy, so counts and shares are approximate.", "A shell's centre is the mean energy of the middle 80% of its filled states, over all its element's atoms, and its marks are the means around their 10% and 90% points. Its count includes its share of the bonds, so a formally empty shell has one too.", "Energies are from the valence-band top, and states are counted down to −17 eV. A shell may have gaps between its marks, so its centre is a mean and needn't be a level. Weight in a distant band can pull a mark far out, and the centre too.", "The shares of the highest filled and the lowest empty state are means over any states that are degenerate with them. Those within 0.3 eV can differ, since a flatter band nearby can outweigh that state.", "The rest of the states lies in shells that aren't named, such as most elements' outer s, or in no orbital, as between the atoms. Most metals' empty p shells aren't projected on, so their neighbours' counts and shares take in part of that weight.", "The empty d shell of Cs isn't projected on, so the other atoms' shares take in part of that weight.", "These states are calculated without spin–orbit coupling, which would split Cs 5p and Te 5p.", "The remaining notes are on the crystal's structure and ground state.", "Without spin–orbit coupling, a narrow gap in r²SCAN+rVV10 of a compound of Sb, Te, Hg or Tl can be too wide as well as too narrow."], "values": {"filled_shells": {"Cs 5p": {"electrons_per_atom": 6.0, "centre_eV": -9.0, "lower_mark_eV": -9.2, "upper_mark_eV": -8.9}, "Te 5s": {"electrons_per_atom": 1.9, "centre_eV": -11.24, "lower_mark_eV": -13.2, "upper_mark_eV": -7.3}, "Te 5p": {"electrons_per_atom": 4.2, "centre_eV": -2.8, "lower_mark_eV": -6.0, "upper_mark_eV": -0.8}}, "shares_within_0.3_eV_of_the_valence_band_top_percent": {"Te 5p": 90, "Te 5s": 6, "the rest": 3}, "shares_within_0.3_eV_of_the_conduction_band_bottom_percent": {"Te 5p": 86, "Te 5s": 8, "the rest": 6}, "shares_of_the_highest_filled_state_percent": {"Te 5p": 89, "Te 5s": 7, "the rest": 4}, "shares_of_the_lowest_empty_state_percent": {"Te 5p": 89, "Te 5s": 6, "the rest": 5}}, "structure": {"cell": {"a": 7.907, "b": 7.283, "c": 14.117, "beta": 94.49}, "sites": [["Cs", "4e", 0.1423, 0.1214, 0.3486], ["Te", "4e", 0.1226, 0.6133, 0.4644], ["Te", "4e", 0.3427, 0.5168, 0.2117], ["Te", "4e", 0.3779, 0.559, 0.6248], ["Te", "4e", 0.4581, 0.1936, 0.567]], "relaxed_in": "r²SCAN+rVV10", "starting_structure": "a calculated one from the Materials Project"}, "ground_state": {"method": "r²SCAN+rVV10", "program": "our DFT code", "energy_above_hull_meV_per_atom": 0, "magnetic_order": "none"}, "notes_on_the_results": {"notes": ["The highest energy at which Cs 5p holds most of the states is −8.82 eV, and the next band begins 3.50 eV above that."]}, "run_times": {"this_property": ["Our DFT code, r²SCAN+rVV10 single point with density of states (20 atoms, 48 k-points, 224-point k-mesh for the density of states): 1.9 min on 16 vCPUs (AMD EPYC)."]}}